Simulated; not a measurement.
{"formula": "Tl2Ag2HgF6", "space_group": "C2/m", "property": "effective masses", "method": {"name": "r²SCAN without spin–orbit coupling or phonons, as the bare bands' conductivity masses, averaged over each edge's carriers at 300 K", "program": "The DFT code and BoltzTraP2 26.3.1", "known_error": "In our tests against HSE06 with spin–orbit coupling, r²SCAN's mean masses were 8% off for the electrons of 12 semiconductors and 13% off for the holes of nine, which were mostly too light."}, "notes": ["A carrier's mass is the harmonic mean over directions.", "The distance to the next band is the least at one k-point, among the states within 0.1 eV of the edge.", "Spin–orbit coupling on its heavy atoms can change the masses markedly.", "Coordinates of k are in the reciprocal axes of the conventional cell.", "The remaining notes are on the crystal's structure and ground state.", "r²SCAN puts Cu's and Ag's filled d levels too high, so such a compound's gap is typically 1 to 2 eV too narrow, and can close."], "values": {"electron_mass_mₑ": 0.93, "electron_masses_by_direction_mₑ": {"at 5° from the normal to the bc plane": 0.66, "along b": 0.9, "at 5° from c": 1.7}, "electron_density_of_states_mass_mₑ": 1.0, "effective_density_of_conduction_states_at_300_K_per_cm3": 2.6e+19, "conduction_bottom_at": "zone-boundary point k = (1, 0, 0)", "distance_to_the_next_conduction_band_eV": 1.14, "hole_mass_mₑ": 2.0, "hole_masses_by_direction_mₑ": {"at 2° from [10−1]": 0.9, "along b": 4.2, "at 23° from the normal to the ab plane": 6.7}, "hole_density_of_states_mass_mₑ": 4.8, "effective_density_of_valence_states_at_300_K_per_cm3": 2.6e+20, "valence_top_at": "near k = (1, 0.38, −0.5)", "distance_to_the_next_valence_band_eV": 0.17}, "structure": {"cell": {"a": 11.861, "b": 6.046, "c": 6.037, "beta": 117.22}, "sites": [["Tl", "4i", 0.252, 0, 0.8285], ["Ag", "4i", 0.4007, 0, 0.5637], ["Hg", "2a", 0, 0, 0], ["F", "4i", 0.2178, 0, 0.2165], ["F", "8j", 0.0653, 0.2572, 0.7975]], "relaxed_in": "r²SCAN", "starting_structure": "a calculated one from the Alexandria database"}, "ground_state": {"method": "r²SCAN", "program": "dft", "energy_above_hull_meV_per_atom": 56, "magnetic_order": "none"}, "run_times": {"this_property": ["r²SCAN single point with band energies, 2 runs (11 atoms, 48 k-points): 14 s (bands at 1 k-point) and 29 s (bands at 85 k-points) on 4 vCPUs (Intel Xeon).", "r²SCAN single point with band energies, 4 runs (11 atoms, 48 k-points): from 13 s (bands at 267 k-points) to 25 s (bands at 293 k-points) on 16 vCPUs (Intel Xeon), summing to 71 s.", "BoltzTraP2, band interpolation and Boltzmann transport (11 atoms, 3 bands, 605 irreducible k-points): 7 s on 4 vCPUs (Intel Xeon).", "Together these used 22 vCPU-minutes."]}}